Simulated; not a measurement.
{"formula": "CaTiSiO5", "space_group": "C2/c", "property": "elastic stiffness", "method": {"name": "r²SCAN, from the stresses under strains of about 1% with the atoms relaxed, at 0 K", "program": "dft", "known_error": "In our tests of r²SCAN on semiconductors and insulators without moments, the bulk modulus was typically 6% from the measured one (167 crystals), and the shear modulus 4%, mostly too high (57)."}, "notes": ["The constants are the independent ones, in Voigt's notation, with x along a and y in the plane of a and b.", "The first three moduli are a polycrystal's, as Hill's means of Reuss's and Voigt's bounds, and they give the sound speeds and the Debye temperature. The hydrostatic bulk modulus is a single crystal's, in the limit of zero pressure. The minimum conductivity is Cahill's estimate of what vibrations alone would carry in the same solid fully disordered, at high temperature, and isn't the crystal's.", "An elastically stable crystal can still have unstable vibrations.", "The remaining notes are on the crystal's structure and ground state.", "A measured crystal that otherwise matches it is reported with a distortion to a lower symmetry, which the calculated one lacks.", "In a wide-gap oxide of Ti, V, Nb, Ta, Mo or W, the gap in r²SCAN is typically 0 to 15% below the measured edge of absorption, by our tests."], "structure": {"cell": {"a": 6.574, "b": 8.697, "c": 7.038, "beta": 113.81}, "sites": [["Ca", "4e", 0, 0.3296, 0.25], ["Ti", "4a", 0, 0, 0], ["Si", "4e", 0, 0.681, 0.25], ["O", "4e", 0, 0.0702, 0.25], ["O", "8f", 0.1013, 0.2125, 0.6169], ["O", "8f", 0.1853, 0.4352, 0.9102]], "relaxed_in": "r²SCAN", "starting_structure": "a calculated one from the Materials Project"}, "values": {"bulk_modulus_GPa": 136, "shear_modulus_GPa": 75.5, "young_modulus_GPa": 191, "poisson_ratio": 0.27, "elastically_stable": true, "elastic_constants_GPa": {"C11": 208, "C12": 80.6, "C13": 65.4, "C22": 331, "C23": 91.3, "C33": 257, "C44": 53.9, "C55": 106, "C66": 72.0, "C15": 47.2, "C25": 8.3, "C35": -17.6, "C46": 25.4}, "density_g_per_cm3": 3.54, "hydrostatic_bulk_modulus_GPa": 131, "bulk_modulus_bounds_GPa": [131, 141], "shear_modulus_bounds_GPa": [67.4, 83.6], "universal_anisotropy_index": 1.3, "bulk_over_shear_modulus": 1.81, "young_moduli_along_x_y_z_GPa": [158, 281, 212], "linear_compressibilities_along_x_y_z_per_TPa": [3.83, 1.49, 2.29], "longitudinal_sound_speed_km_per_s": 8.19, "transverse_sound_speed_km_per_s": 4.62, "mean_sound_speed_km_per_s": 5.14, "debye_temperature_K": 678, "minimum_lattice_thermal_conductivity_W_per_m_K": 1.9}, "measured": ["The measured bulk modulus is 123.3 GPa, by high-pressure x-ray diffraction, on a powder, for the crystal whose published structure has space group P2_1/c (Angel et al., American Mineralogist, 1999).", "A bulk modulus that is fitted to volumes under pressure depends on how fast the fit lets it rise with pressure, and can be off by several per cent. At room temperature it also tends to lie below its value at 0 K.", "Measured: bulk modulus 131.4 GPa (titanite A2/a, isothermal, high-pressure A2/a phase, fit to data above 3.6 GPa, K' fixed at 4, high-pressure X-ray diffraction).", "Measured: bulk modulus 131.4 GPa (titanite structure, A2/a, isothermal, high-pressure phase, fit to data above 3.6 GPa, K' fixed at 4, high-pressure X-ray diffraction).", "Measured: density 3.5 g/cm³ (titanite).", "Measured: density 3.53 g/cm³ (titanite, calculated from X-ray cell).", "Measured: density 3480 kg/m³ (titanite)."], "ground_state": {"method": "r²SCAN", "program": "dft", "energy_above_hull_meV_per_atom": 0, "magnetic_order": "none"}, "run_times": {"this_property": ["r²SCAN relaxation in a fixed cell for the elastic constants, 9 runs (16 atoms, 96 k-points): from 5 s (1 step) to 20 s (6 steps) on 16 vCPUs (AMD EPYC), summing to 2.0 min."]}}